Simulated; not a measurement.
{"formula": "RbYbI3", "space_group": "Pnma", "property": "spin–orbit splittings at the band edges", "method": {"name": "r²SCAN with spin–orbit coupling", "program": "dft", "known_error": "In our tests on 11 semiconductors with no atom heavier than tellurium, r²SCAN's split-off energies were typically 5% under the measured ones (in Carrier and Wei, arXiv:cond-mat/0403409), while its gaps are usually too narrow, and its spin splittings have had only one test against measurement (Sakano et al., arXiv:1205.3005)."}, "notes": ["The bands, and so the gap, were made self-consistent with spin–orbit coupling, with no atom moved.", "The crystal has an inversion, which with time reversal keeps every level twofold, so no band's spins are split.", "The remaining notes are on the crystal's structure and ground state.", "r²SCAN binds trivalent Yb too weakly, by about 0.6 eV for each Yb atom beyond its usual error, and divalent YbCl₂ by 0.4, in our tests against measurement.", "r²SCAN puts ytterbium's filled 4f states too high, so the real gap may be much wider than r²SCAN's.", "The ground state's band edges weren't searched for again with spin–orbit coupling, so its gap with that may be too wide. The ground state's two gaps alone don't show whether spin–orbit coupling has inverted the bands.", "With spin–orbit coupling a gap in r²SCAN+rVV10 is usually too narrow, unless the bands are inverted, so it needn't be nearer the real one than the gap without."], "structure": {"cell": {"a": 10.351, "b": 4.579, "c": 16.996}, "sites": [["Rb", "4c", 0.0688, 0.25, 0.1756], ["Yb", "4c", 0.3359, 0.25, 0.9441], ["I", "4c", 0.2075, 0.25, 0.7837], ["I", "4c", 0.3369, 0.25, 0.5095], ["I", "4c", 0.4748, 0.25, 0.1078]], "relaxed_in": "r²SCAN+rVV10", "starting_structure": "a calculated one from the Materials Project"}, "values": {"r²SCAN_gap_without_the_coupling_eV": 0.93, "r²SCAN_gap_with_the_coupling_eV": 0.4, "valence_top_at": "Γ", "conduction_bottom_at": "Γ", "valence_spin_splitting_meV": 0, "valence_spin_splitting_coefficient_α_eV_Å": 0, "conduction_spin_splitting_meV": 0, "conduction_spin_splitting_coefficient_α_eV_Å": 0}, "ground_state": {"method": "r²SCAN+rVV10", "program": "dft", "energy_above_hull_meV_per_atom": 0, "magnetic_order": "none"}, "notes_on_the_results": {"notes": ["Without the coupling, neither edge is a threefold level that lies clear of the other bands, so no split-off energy is given."]}, "run_times": {"this_property": ["r²SCAN single point, 2 runs (20 atoms): 19 s (16 k-points) and 36 s (48 k-points) on 4 vCPUs (AMD EPYC).", "r²SCAN single point with band energies (20 atoms, 36 k-points, bands at 52 k-points): 23 s on 16 vCPUs (AMD EPYC).", "r²SCAN single point with band energies (20 atoms, 36 k-points, bands at 4 k-points): 31 s on 4 vCPUs (AMD EPYC).", "r²SCAN+SOC single point with band energies (20 atoms, 20 k-points, with a search for the band edges over many further k-points): 40 s on 16 vCPUs (AMD EPYC).", "Together these used 23 vCPU-minutes."]}}